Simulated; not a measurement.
{"formula": "Zr3MnFe8", "space_group": "R3m", "property": "magnetocrystalline anisotropy and orbital moments", "method": {"name": "r²SCAN with spin–orbit coupling, in the projected form, by second variation, summed by tetrahedra, without the spins' canting", "program": "dft", "known_error": "On 20 ferromagnetic metals in our tests, given their measured structures and orders, it had the measured easy direction for 16 and the anisotropy constant within a factor of two for 10, but another order can reverse its sign. r²SCAN has no unique form for spins that can tilt. On 60 random magnets with small cells, in the DFT code but with smearing, older PAW data and coarser k-meshes, the spin–orbit part in its multicollinear form, which we trust less, differed from the projected form's by a median of 21%, and had the other sign for 6."}, "notes": ["The anisotropy is for 0 K, and includes the dipolar energy. We haven't tested the orbital moments against measurements.", "An element's sites are numbered as they come in the structure.", "The remaining notes are on the crystal's structure and ground state.", "r²SCAN can give a metal moments that are too large, or that the real one lacks, and can choose the wrong order."], "values": {"anisotropy_constant_MJ_per_m3": -0.11, "anisotropy_energy_meV_per_magnetic_atom": -0.013, "easy_plane_at_right_angles_to": "c", "direction_is_clear_of_the_k_point_error": true, "field_that_turns_it_out_of_the_plane_T": 0.22, "spin_magnetisation_T": 1.28, "orbital_moments_μB": {"spins along c": {"Zr1": -0.017, "Zr2": -0.019, "Zr3": -0.017, "Fe1": 0.038, "Fe2": 0.042, "Fe3": 0.043, "Fe4": 0.041}, "spins along a": {"Zr1": -0.019, "Zr2": -0.019, "Zr3": -0.016, "Fe1": 0.043, "Fe2": 0.043, "Fe3": 0.041, "Fe4": 0.041}}}, "structure": {"cell": {"a": 4.955, "c": 24.301}, "sites": [["Zr", "3a", 0, 0, 0], ["Zr", "3a", 0, 0, 0.1284], ["Zr", "3a", 0, 0, 0.5081], ["Mn", "3a", 0, 0, 0.6291], ["Fe", "3a", 0, 0, 0.3156], ["Fe", "3a", 0, 0, 0.8159], ["Fe", "9b", 0.1675, 0.8325, 0.3983], ["Fe", "9b", 0.1672, 0.8328, 0.9]], "relaxed_in": "r²SCAN", "starting_structure": "a calculated one, made by putting other elements into a structure from the Materials Project or the Crystallography Open Database and relaxing it with the learned potential PET-OMat"}, "ground_state": {"method": "r²SCAN", "program": "dft", "energy_above_hull_meV_per_atom": 0, "magnetic_order": "ferrimagnetic"}, "notes_on_the_results": {"notes": ["Spin–orbit coupling is added to the collinear state by second variation. In r²SCAN the spin moments within atomic spheres are Zr1 −0.71, Zr2 −0.78, Zr3 −0.68, Mn 3.72, Fe1 2.59, Fe2 2.53, Fe3 2.52, Fe4 2.49 μB. The magnetic atoms are taken to be those of Mn, Fe1, Fe2, Fe3 and Fe4.", "The spins lie in the plane at right angles to c. Along c they cost 0.0133 meV per magnetic atom more, so K = −0.111 MJ/m³, to within about 0.024 from the k-points and how they are summed.", "In meV per magnetic atom, the energy along a less that along c is made of −0.0087 from spin–orbit coupling in second variation with smearing, −0.0013 from removing the smearing and −0.0033 from the dipolar fields between the atoms (without a sample's shape). Half the change in each element's spin–orbit energy is Zr +0.0020, Mn −0.0005, Fe −0.0101. That splits what two elements cause together equally between them, and would add up to the first part if second order were exact.", "Orbital moments are means over a site's atoms, projected on orthogonalised (Löwdin) atomic orbitals, in second variation, and positive where parallel to the atom's spin.", "As a magnet it has no easy axis, and so no magnetic hardness.", "The dipolar part is summed over the spin density of the run without spin–orbit coupling. It leaves out each atom's field on itself, taking an atom to be all the points that lie nearest to it. With touching spheres as the atoms, it would be −0.0031 meV per magnetic atom, in place of −0.0033.", "In its projected form, r²SCAN sees the spin density only along the direction that is being tested, so a tilt of the spins away from that direction has no exchange field. Symmetry lets the spins cant when they lie along some of these directions. The projected form leaves out the energy of that canting, which can exceed the whole anisotropy, and reverse its sign.", "The finest k-mesh has 2,048 points. The directions' energies are summed on it by tetrahedra, which have no smearing but converge more slowly with the k-mesh. The density, the spin and orbital moments and the elements' shares have a Gaussian smearing of 0.1 eV. The PAW data and the cutoff, of 561 eV, are the defaults of the DFT code."]}, "run_times": {"this_property": ["r²SCAN single point (12 atoms, 256 k-points, spin-polarised): 58 s on 4 vCPUs (Intel Xeon).", "NumPy and SciPy, dipolar sum over the spin density: 8 s on 4 vCPUs (Intel Xeon).", "r²SCAN single point with force-theorem magnetic anisotropy, continued from the converged state (12 atoms, 256 k-points, 2,048-point k-mesh for the non-self-consistent bands, spin-polarised): 8.3 min on 4 vCPUs (Intel Xeon).", "Together these used 38 vCPU-minutes."]}}